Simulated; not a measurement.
{"formula": "Zr4IrPd", "space_group": "Cmmm", "property": "optical response and colour of a metal", "method": {"name": "r²SCAN", "program": "dft", "known_error": "In our tests on 21 metals, its reflectance near 633 nm missed the measured one by 4 percentage points in the median, but by 19 to 28 in copper, TiN and AuAl₂, and in an earlier test by 38 in VN."}, "notes": ["The spectrum is that of independent particles, without local fields or spin–orbit coupling. The free electrons' damping isn't calculated, but taken as 0.1 eV. The transitions between bands are smeared by 0.1 eV, and their lifetimes, which would smooth peaks and dips, are left out.", "A reflectance is a flat surface's at normal incidence, and the colour is that of its mirror reflection in daylight. They and ε are means over polarisations. The film is free-standing and has that mean ε, and the sunlight is AM1.5G. The sphere is far smaller than the wavelength, and a value for a range is a mean over photon energy.", "The lowest plasmon is taken as the first energy at which ε₁ rises through zero with an ε₂ under 2, or under 5 if that zero is sharp. The strongest peak of energy loss can lie far higher. Over 8 eV ε₁ often grazes zero, so the plasmon can be many eV wide, and another zero could have counted. Its energy hasn't been tested against measurement."], "values": {"unscreened_plasma_energy_of_free_electrons_eV": 4.01, "least_unscreened_plasma_energy_over_polarisations_eV": 3.88, "polarisation_of_plasmon_and_onset": "none, as they are those of the mean ε", "lowest_plasmon_eV": 13.14, "interband_onset_eV": null, "reflectance_percent": {"450 nm": 55, "550 nm": 58, "633 nm": 60, "650 nm": 61}, "permittivity_at_633_nm": {"ε1": -3.6, "ε2": 25}, "interband_ε2": {"0.5 eV": 63, "0.75 eV": 61, "1 eV": 40, "1.25 eV": 35, "1.5 eV": 35, "2 eV": 24, "3 eV": 15, "5 eV": 13}, "plasmonic_quality_−ε1/ε2_at_633_nm": 0.15, "colour_CIELAB": {"L*": 81, "a*": -1, "b*": 2, "C*": 2}, "sunlight_absorbed_by_an_opaque_piece_percent": 38, "daylight_through_a_10_nm_film_percent": 19, "width_of_hyperbolic_range_eV": 0.0, "absorption_of_a_small_sphere_in_water_um2_per_um3": {"400 to 700 nm": 14, "700 to 1350 nm": 4.0}, "mean_interband_ε2_from_800_to_2500_nm": 46}, "structure": {"cell": {"a": 4.705, "b": 10.66, "c": 4.696}, "sites": [["Zr", "4i", 0, 0.3443, 0], ["Zr", "4j", 0, 0.1537, 0.5], ["Ir", "2a", 0, 0, 0], ["Pd", "2c", 0.5, 0, 0.5]], "relaxed_in": "r²SCAN", "starting_structure": "a calculated one from the Open Quantum Materials Database"}, "ground_state": {"method": "r²SCAN", "program": "dft", "energy_above_hull_meV_per_atom": 31, "magnetic_order": "none"}, "notes_on_the_results": {"notes": ["The free electrons' plasma energy is 4.01 eV (4.2 along a, 3.9 along b and 3.9 along c). The mean ε₁ first rises through zero at 1.15 eV, but with an ε₂ of 37 that is too damped to count as a plasmon. The lowest zero that is sharp, or has little loss, is the plasmon at 13.14 eV.", "Up to 8 eV, the mean ε₂ of the transitions between bands has a local peak of 14 at 4.5 eV. It is already over 1 at 0.3 eV, the lowest energy that is looked at, so no onset is given. A clear window, in which it stays under 1 just above the plasmon, is looked for only where the plasmon lies under 5 eV.", "At 633 nm, depending on the polarisation, it reflects 60% along a, 61% along b and 59% along c, a contrast of 2 points.", "The absorption of a small sphere of it in water has no strong, clear peak between 0.5 and 5 eV, but rises to 42 μm² per μm³ by 5 eV. The sphere's plasmon needs ε₁ near −3.5 and a small ε₂.", "From 3.39 eV to 4.21 eV, ε₁ is negative for one polarisation and positive for another, and that is the widest of several such stretches. But to count as hyperbolic it has to be larger in size than ε₂ in both, and no such range is 0.05 eV wide. Within that stretch it comes nearest at 3.96 eV, where ε is −1.6 + 11i along a, 4.2 + 12i along b and −2.0 + 11i along c."]}, "run_times": {"this_property": ["r²SCAN single point with independent-particle optics (6 atoms, 504 k-points, 252-point k-mesh for the optics, 107 bands, k·p interpolation between the k-points): 78 s on 4 vCPUs (AMD EPYC)."]}}